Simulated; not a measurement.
{"formula": "BaMg2Ag3", "space_group": "Cmcm", "property": "electric field gradients and quadrupole couplings", "method": {"name": "r²SCAN", "program": "dft", "known_error": "In our tests on 74 crystals, 83 quadrupole couplings of various elements lay typically 10% from the measured ones, and within 25% four times in five, though small ones can be far off."}, "notes": ["The gradients are for atoms at rest. Vzz is the tensor's principal value of largest size. A coupling is the size of eQVzz/h, for the isotope's tabulated quadrupole moment Q (Stone, IAEA, INDC(NDS)-0833, 2021). A site's number counts its element's sites in the structure's order."], "caution": "Some of these results are doubtful; see the notes after them.", "structure": {"cell": {"a": 11.247, "b": 9.057, "c": 5.907}, "sites": [["Ba", "4c", 0, 0.1888, 0.25], ["Mg", "8e", 0.2909, 0, 0], ["Ag", "4c", 0, 0.5711, 0.25], ["Ag", "8g", 0.1878, 0.7734, 0.25]], "relaxed_in": "r²SCAN", "starting_structure": "a calculated one from the Alexandria database"}, "values": {"sites": {"Ba": {"Vzz_1e21_V_per_m2": 4.39, "asymmetry": 0.75, "isotope": "137Ba", "quadrupole_coupling_size_MHz": 25.0, "highest_NQR_line_MHz": 13.7}, "Mg": {"Vzz_1e21_V_per_m2": 0.54, "asymmetry": 0.73, "Vzz_axis": "along a", "isotope": "25Mg", "quadrupole_coupling_size_MHz": 2.6, "highest_NQR_line_MHz": 0.72}, "Ag1": {"Vzz_1e21_V_per_m2": -6.03, "asymmetry": 0.68}, "Ag2": {"Vzz_1e21_V_per_m2": -5.91, "asymmetry": 0.93}}}, "ground_state": {"method": "r²SCAN", "program": "dft", "energy_above_hull_meV_per_atom": 24, "magnetic_order": "none"}, "notes_on_the_results": {"notes": ["At Mg, a coarser mesh of k-points changes the gradient by 7%.", "At Ba, Ag1 and Ag2, a coarser mesh of k-points may change the gradient by up to a quarter, or by 0.04 × 10²¹ V/m² where it is small.", "Where the asymmetry is near 1, Vzz's sign and axis say little."]}, "run_times": {"this_property": ["r²SCAN single point with electric field gradients, 2 runs (12 atoms): 13 s (288 k-points) and 20 s (648 k-points) on 16 vCPUs (AMD EPYC)."]}}